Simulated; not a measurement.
{"formula": "Ba2SnTe2S2", "space_group": "P2_1/m", "property": "refractive index and optical absorption", "method": {"name": "r²SCAN+rVV10 by independent particles, moved to HSE06's gap, without excitons, local fields, phonons or spin–orbit coupling", "program": "dft", "known_error": "In our tests on 54 crystals with direct gaps over 1.2 eV, it missed the refractive index measured below the gap by 3% on average, while Abbe numbers were about a quarter too high, and absorption near the edge was often only half the measured."}, "notes": ["If p, d or f levels of Te form a band edge, spin–orbit coupling mixes them, which can brighten a weak or forbidden transition, though not one that parity forbids, and can shrink the spread between polarisations.", "The onsets share the error of HSE06's gap. In our tests on 150 semiconductors to which it gave 1 to 4 eV, HSE06 missed the measured gap by 0.3 eV on average, and was up to about 1 eV too narrow in ionic ones.", "Coordinates of k are in the reciprocal axes of the conventional cell.", "The remaining notes are on the crystal's structure and ground state.", "Without spin–orbit coupling, a narrow gap in r²SCAN+rVV10 of a compound of Sb, Te, Hg or Tl can be too wide as well as too narrow."], "caution": "Some of these results are doubtful; see the notes after them.", "structure": {"cell": {"a": 7.555, "b": 7.127, "c": 9.043, "beta": 107.29}, "sites": [["Ba", "2e", 0.1939, 0.25, 0.0459], ["Ba", "2e", 0.2152, 0.25, 0.5581], ["Sn", "2e", 0.7649, 0.25, 0.6876], ["Te", "2e", 0.5903, 0.25, 0.3791], ["Te", "2e", 0.6083, 0.25, 0.921], ["S", "4f", 0.0124, 0.0034, 0.2582]], "relaxed_in": "r²SCAN+rVV10", "starting_structure": "a guess, made by putting other elements into another crystal's structure, and relaxing or resizing it with learned potentials"}, "values": {"refractive_index_at_long_wavelengths": 2.53, "electronic_permittivity": 6.38, "refractive_index_at_589_nm": 2.85, "refractive_index_at_589_nm_by_polarisation": {"along b": 2.56, "perpendicular to the bc plane": 2.68, "along c": 3.26}, "birefringence_at_long_wavelengths": 0.331, "birefringence_at_589_nm": 0.709, "abbe_number": null, "onset_of_direct_absorption_at_1_per_μm_eV": 2.16, "onset_above_band_gap_eV": 0.76, "onset_of_direct_absorption_at_10_per_μm_eV": 2.5, "direct_absorption_at_589_nm_per_μm": 0.88, "efficiency_of_an_ideal_solar_cell_0.5_μm_thick_by_direct_absorption_percent": 15.6}, "ground_state": {"method": "r²SCAN+rVV10", "program": "dft", "energy_above_hull_meV_per_atom": 0, "magnetic_order": "none"}, "notes_on_the_results": {"notes": ["Every transition is moved up by 0.44 eV, which makes the least direct gap 1.74 eV, as in HSE06. The band gap in HSE06 is 1.40 eV, and without phonons nothing is absorbed between the two.", "The transition across r²SCAN+rVV10's least direct gap, at a point near k = (0.21, 0, 0.01), is weak: its Kane energy 2|p|²/m is 0.11 eV, as a mean over polarisations. The first transition at that point whose mean Kane energy is 1 eV or more lies 0.78 eV higher.", "Direct absorption that is under 1 per μm, but can still matter in a thick piece, begins at the least direct gap of 1.74 eV.", "Some polarisation reaches 1 per μm at 1.75 eV, and at 2.25 eV all of them do, a spread of 0.50 eV. The first polarisation lies along b and the last nearly perpendicular to the bc plane, 90° apart. In between, the strongest absorption falls back to 1.6 per μm, at 1.90 eV.", "Up to 9 eV, the mean ε₂, smoothed, has peaks of 3.4 at 2.7 eV and 9.3 at 5.8 eV.", "Light of 589 nm lies above the direct gap, so the index there is the real part of a complex one, which we haven't tested and which can change fast with the wavelength. The mean index rises by 0.3518 from 656 to 486 nm, for an Abbe number of 5.3, which doesn't count, since the crystal absorbs at or near those wavelengths.", "Sunlight (AM1.5G) offers 32.7 mA/cm² above the band gap of 1.40 eV, of which a film 500 nm thick on a mirror, with no reflection at its front, absorbs 15.5 by direct transitions. With only the radiative loss of a perfect absorber with that gap, a film's efficiency would be 15.6%. With so indirect a gap a real film also absorbs with a phonon's help, as silicon does, and could be far more efficient.", "Spin–orbit coupling, which is left out, narrows the least direct gap by 0.11 eV, and may move the onsets by as much."]}, "run_times": {"this_property": ["HSE06 single point with band energies (14 atoms, 36 k-points, bands at 5 k-points): 33 s on 32 vCPUs (AMD EPYC).", "r²SCAN+rVV10 single point with independent-particle optics, 2 runs (14 atoms, 36 k-points): 33 s (1 k-point for the optics, 44 empty bands) and 13 min (100 empty bands) on 4 vCPUs (AMD EPYC).", "Together these used 72 vCPU-minutes."]}}